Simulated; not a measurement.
{"formula": "Hf3Co2Au", "space_group": "P4/mmm", "property": "electric field gradients and quadrupole couplings", "method": {"name": "r²SCAN", "program": "dft", "known_error": "These runs use the DFT code's usual PAW data, as the ground state did."}, "notes": ["The gradients are for atoms at rest. Vzz is the tensor's principal value of largest size. A coupling is the size of eQVzz/h, for the isotope's tabulated quadrupole moment Q (Stone, IAEA, INDC(NDS)-0833, 2021). A site's number counts its element's sites in the structure's order.", "Spin–orbit coupling is left out, which can move the gradients at and beside Hf and Au. In our tests it moved some heavy elements' by next to nothing, and Bi's in Bi₂Se₃ by over half.", "The gradients are those of the magnetic state, whose order, uneven filling of the orbitals or slight distortion can give a site a gradient or an asymmetry that the structure's symmetry forbids. Where it makes a site's atoms differ, the largest is given. An NQR line leaves out the hyperfine field of that order, which would split it.", "The remaining notes are on the crystal's structure and ground state.", "r²SCAN puts the magnetic metals Cr, Fe and Co too low in energy beside many of their compounds, so one that has been made can seem unstable, most of all where that element is among its competing phases.", "r²SCAN can give a metal moments that are too large, or that the real one lacks, and can choose the wrong order."], "caution": "Some of these results are doubtful; see the notes after them.", "structure": {"cell": {"a": 3.188, "c": 10.085}, "sites": [["Hf", "1a", 0, 0, 0], ["Hf", "2g", 0, 0, 0.3127], ["Co", "2h", 0.5, 0.5, 0.1564], ["Au", "1d", 0.5, 0.5, 0.5]], "relaxed_in": "r²SCAN", "starting_structure": "a calculated one from the Alexandria database"}, "values": {"sites": {"Hf1": {"Vzz_1e21_V_per_m2": -0.19, "asymmetry": 0.0, "isotope": "177Hf", "quadrupole_coupling_size_MHz": 15.5, "highest_NQR_line_MHz": 3.32}, "Hf2": {"Vzz_1e21_V_per_m2": 3.38, "asymmetry": 0.0, "isotope": "177Hf", "quadrupole_coupling_size_MHz": 276, "highest_NQR_line_MHz": 59.1}, "Co": {"Vzz_1e21_V_per_m2": 0.23, "asymmetry": 0.0, "isotope": "59Co", "quadrupole_coupling_size_MHz": 2.35, "highest_NQR_line_MHz": 0.503}, "Au": {"Vzz_1e21_V_per_m2": -9.33, "asymmetry": 0.0, "Vzz_axis": "along c", "isotope": "197Au", "quadrupole_coupling_size_MHz": 123, "highest_NQR_line_MHz": 61.7}}}, "ground_state": {"method": "r²SCAN", "program": "dft", "energy_above_hull_meV_per_atom": 59, "magnetic_order": "antiferromagnetic", "kind_of_order_is_decided_in_this_method": false}, "notes_on_the_results": {"notes": ["By Löwdin's projections in the DFT code, Au's d orbitals hold 9.52 electrons, and dxy + dx²−y² − (dxz + dyz)/2 − dz² is +0.02, with z along the axis of Vzz. These counts move charge from anions to cations, so they compare only between sites with like neighbours, and to about 0.03 electron. A positive imbalance makes Vzz more positive, but uneven p orbitals, which aren't counted, often outweigh it.", "The gradient at Au is less sure than the known error says. Those of linear gold(I) were 11 to 38% too small, and those of square-planar gold(III) up to 1.9 mm/s off, most of all where the measured one is near zero.", "At Hf1, Hf2 and Co, a coarser mesh of k-points may change the gradient by up to a quarter, or by 0.04 × 10²¹ V/m² where it is small.", "The remaining notes are on the crystal's structure and ground state.", "The magnetic order is undecided, since the lowest states are too close to rank with confidence."]}, "run_times": {"this_property": ["r²SCAN single point with electric field gradients (12 atoms, 900 k-points, spin-polarised): 94 s on 16 vCPUs (Intel Xeon).", "r²SCAN single point with electric field gradients on a coarser k-mesh as a check (12 atoms, 484 k-points, spin-polarised): 7.0 min on 4 vCPUs (Intel Xeon).", "r²SCAN single point (12 atoms, 484 k-points, spin-polarised): 55 s on 16 vCPUs (Intel Xeon).", "Together these used 68 vCPU-minutes."]}}